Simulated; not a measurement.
{"formula": "RbCaFe4As4", "space_group": "P4/mmm", "property": "plasma frequency and Fermi velocity", "method": {"name": "r²SCAN", "program": "The DFT code and BoltzTraP2 26.3.1", "known_error": "In our tests on 28 metals, its plasma frequencies missed the measured ones by 13% in the median and were mostly too high, most of all in the magnets Fe and FeSn, at 1.7 and 2.6 times the measured."}, "notes": ["BoltzTraP2 interpolated the bands from 234 irreducible k-points. The sums over the Fermi surface are at 300 K, without spin–orbit coupling, averaged over magnetic domains. The plasma frequency is Drude's, unscreened. All electrons are taken to have one mean free path λ, which isn't calculated. Correlations that make electrons heavier are left out.", "These are the figures of the magnetic order that is given, and can change much with that order.", "The remaining notes are on the crystal's structure and ground state.", "r²SCAN puts the magnetic metals Cr, Fe and Co too low in energy beside many of their compounds, so one that has been made can seem unstable, most of all where that element is among its competing phases.", "In square sheets of Fe in tetrahedra, r²SCAN gives moments that are too large, and often a gap. Real crystals with such sheets are mostly metals, with smaller moments or, as in FeSe and LiFeAs, no magnetic order.", "r²SCAN can give a metal moments that are too large, or that the real one lacks, and can choose the wrong order."], "caution": "The crystal's structure or ground state is in some doubt; see the notes after the results.", "structure": {"cell": {"a": 3.911, "c": 13.468}, "sites": [["Rb", "1a", 0, 0, 0], ["Ca", "1d", 0.5, 0.5, 0.5], ["Fe", "4i", 0, 0.5, 0.272], ["As", "2g", 0, 0, 0.3804], ["As", "2h", 0.5, 0.5, 0.1669]], "relaxed_in": "r²SCAN", "starting_structure": "a calculated one from the Materials Project"}, "values": {"plasma_frequency_eV": 1.0, "rms_fermi_velocity_1e5_m_per_s": 1.13, "resistivity_times_mean_free_path_1e-16_ohm_m2": 62.6, "lowest_plasma_frequency_eV": 0.21, "highest_plasma_frequency_eV": 1.22, "resistivity_times_mean_free_path_along_best_axis_1e-16_ohm_m2": 42.9, "resistivity_times_mean_free_path_along_worst_axis_1e-16_ohm_m2": 777}, "ground_state": {"method": "r²SCAN", "program": "dft", "energy_above_hull_meV_per_atom": 25, "magnetic_order": "antiferromagnetic"}, "notes_on_the_results": {"notes": ["The plasma frequency is 1.22 eV in the ab plane and 0.21 along c, with a root mean square of 1.00. On their own k-mesh, these sums have 0.62 states per eV and atom at the Fermi level.", "The resistivity times λ is 42.9 × 10⁻¹⁶ Ω m² in the ab plane and 777 along c, with a harmonic mean of 62.6.", "The remaining notes are on the crystal's structure and ground state.", "In its magnetic order, a distortion strains the crystal by up to 1.7%, which is averaged out in the structure that is given."]}, "run_times": {"this_property": ["r²SCAN single point with band energies, 5 runs (20 atoms, 240 k-points, spin-polarised): from 38 s (bands at 48 k-points) to 2.1 min (bands at 320 k-points) on 16 vCPUs (AMD EPYC), summing to 7.0 min.", "BoltzTraP2, band interpolation and Boltzmann transport, 3 runs (20 atoms): from 3 s (18 bands, 48 irreducible k-points) to 4 s (18 bands, 234 irreducible k-points) on 4 vCPUs (Intel Xeon), summing to 10 s.", "Together these used 1.9 vCPU-hours."]}}